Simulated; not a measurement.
{"formula": "Na2SrVO(PO4)2", "space_group": "Pnma", "property": "band gap", "method": {"name": "HSE06, without phonons or spin–orbit coupling", "program": "dft", "known_error": "In our tests on seven magnetic oxides of Ti or V, HSE06's gap was 0.9 to 2.2 eV wider than the measured one."}, "notes": ["The least direct gap is taken within one spin.", "HSE06's band edges were sought on its k-mesh, at points where the ground state's bands lie at or near their edges, and where its own levels pointed to a narrower gap. So a place that symmetry doesn't fix is usually taken from those bands, and is only rough.", "Excitations within a partly filled d shell can absorb light far below this gap.", "Coordinates of k are in the reciprocal axes of the conventional cell.", "The remaining notes are on the crystal's structure and ground state.", "r²SCAN+U can choose the wrong magnetic order, or give one to a crystal that really has none.", "A U can give moments to a compound with one d electron that really has none, as it does the metal SrVO₃, and VO₂, whose ions really pair."], "caution": "The crystal's structure or ground state is in some doubt; see the notes after the results.", "structure": {"cell": {"a": 10.631, "b": 6.619, "c": 10.264}, "sites": [["Na", "8d", 0.2169, 0, 0.1358], ["Sr", "4c", 0.0571, 0.25, 0.4026], ["V", "4c", 0.0281, 0.25, 0.8109], ["P", "4c", 0.315, 0.25, 0.9165], ["P", "4c", 0.413, 0.25, 0.3688], ["O", "4c", 0.1033, 0.25, 0.6742], ["O", "4c", 0.1703, 0.25, 0.9324], ["O", "4c", 0.2844, 0.25, 0.3007], ["O", "4c", 0.3521, 0.25, 0.7713], ["O", "4c", 0.4014, 0.25, 0.5176], ["O", "8d", 0.0076, 0.564, 0.8203], ["O", "8d", 0.1319, 0.5657, 0.4867]], "relaxed_in": "r²SCAN+U (U = 1 eV on V)", "starting_structure": "a calculated one from the Materials Project"}, "values": {"band_gap_eV": 4.04, "gap_type": "indirect", "valence_top_at": "near k = (0.33, 0, 0)", "conduction_bottom_at": "zone-boundary point k = (0, 0.5, 0.5)", "least_direct_gap_eV": 4.1, "least_direct_gap_at": "zone-boundary point k = (0, 0.5, 0.5)", "sizes_of_the_largest_moments_within_atomic_spheres_μB": {"V": 0.73, "O": 0.11}}, "ground_state": {"method": "r²SCAN+U", "program": "dft", "energy_above_hull_meV_per_atom": 0, "band_gap_eV": 2.35, "magnetic_order": "ferromagnetic", "kind_of_order_is_decided_in_this_method": false}, "notes_on_the_results": {"notes": ["Both edges belong to the majority spin.", "The remaining notes are on the crystal's structure and ground state.", "The magnetic order is undecided, since the lowest states are too close to rank with confidence."]}, "run_times": {"this_property": ["HSE06 single point with band energies (60 atoms, 12 k-points, bands at 6 k-points, spin-polarised): 89 s on 32 vCPUs (AMD EPYC)."]}}